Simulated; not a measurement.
{"formula": "Ta2O3(TeO3)2", "space_group": "P2_1/c", "property": "point defect", "of": {"defect": "O vacancy", "site": ["O", "4e", 0.2845, 0.065, 0.9104]}, "method": {"name": "HSE06 supercell at one k-point, with the atoms held where r²SCAN left them after a search in PBEsol, and corrected for its size", "program": "VASP 6.6.1, with our DFT code for the band gap and the permittivities, and pydefect 0.10.1 for the correction", "known_error": "Seven anion vacancies' levels were 0.5 eV from measured ones on average."}, "notes": ["In such a compound of Ta, HSE06's gap may be too wide as well as too narrow, and the levels' depths err with it.", "The remaining notes are on the crystal's structure and ground state.", "In a wide-gap oxide of Ti, V, Nb, Ta, Mo or W, the gap in r²SCAN is typically 0 to 15% below the measured edge of absorption, by our tests."], "caution": "Some of these results are doubtful; see the notes after them.", "values": {"host_band_gap_eV": 4.67, "stable_charges": [2, 0], "further_charges_may_be_stable": true, "transition_levels": [{"charges": "+2/0", "above_valence_band_eV": 2.86, "below_conduction_band_eV": 1.82}]}, "structure": {"cell": {"a": 7.155, "b": 7.557, "c": 14.731, "beta": 102.78}, "sites": [["Ta", "4e", 0.0538, 0.2011, 0.9329], ["Ta", "4e", 0.3671, 0.0042, 0.5986], ["Te", "4e", 0.1292, 0.6367, 0.8162], ["Te", "4e", 0.461, 0.064, 0.8338], ["O", "2a", 0, 0, 0], ["O", "2d", 0.5, 0, 0.5], ["O", "4e", 0.0946, 0.5923, 0.6886], ["O", "4e", 0.1142, 0.0977, 0.3531], ["O", "4e", 0.1751, 0.6705, 0.0526], ["O", "4e", 0.2076, 0.196, 0.5439], ["O", "4e", 0.2771, 0.0487, 0.7202], ["O", "4e", 0.2845, 0.065, 0.9104], ["O", "4e", 0.3986, 0.657, 0.8327], ["O", "4e", 0.4803, 0.1914, 0.3284]], "relaxed_in": "r²SCAN", "starting_structure": "a measured one from the Crystallography Open Database"}, "ground_state": {"method": "r²SCAN", "program": "our DFT code", "energy_above_hull_meV_per_atom": 0, "magnetic_order": "none"}, "notes_on_the_results": {"notes": ["Charges from +2 to 0 were calculated, in a supercell of 104 atoms whose images lie 10.4 Å apart. There, at one mean-value k-point, away from Γ, VASP relaxed nine defect structures with PBEsol, and then, with r²SCAN, the best at each charge that the defect held. A relaxation stops, often at its first step in the second functional, once it is predicted to gain under 4 meV more in the first or 8 meV in the second, and that gain is counted. One that runs out of steps may have up to 50 meV left. The size correction (after Kumagai and Oba) uses a static permittivity of 20 to 27 by axis. Of three sites it is on the one that is lowest at a charge of +2, by 0.91 and 0.94 eV in PBEsol. Its other charges were started only there, and on another site its levels may differ. Of the ten sites that O has, only three were calculated.", "VASP then ran HSE06 on three of the defect's structures and on the perfect cell, with the atoms held. Those are the states that were stable in r²SCAN or might become so, and the hybrid hasn't tested any other charge. The valence-band top is the perfect cell's highest level, moved by r²SCAN's step from its k-point to the true top, and the gap of 4.7 eV is HSE06's by our DFT code. These values leave out spin–orbit coupling, which narrows the ground state's gap by 0.10 eV.", "As the Fermi level rises through the gap, the defect's charge goes from +2 to 0. (+2/0) lies 2.86 eV above the valence-band top and 1.82 eV below the conduction-band bottom. It takes more than one electron at once (negative U), and there the charge +1 lies 0.39 eV higher. No negative state was found to be stable in the gap.", "Counting from the valence-band top, the study from r²SCAN's energies, in the same gap, has (+2/0) at 2.76 eV.", "At a charge of +2, its nearest Te (at first 1.87 Å away) moves about 0.9 Å outwards, and its nearest Ta (at first 2.03 Å away) moves about 0.3 Å outwards. At a charge of 0, its nearest Te (at first 1.87 Å away) moves about 0.5 Å inwards, and its nearest Ta (at first 2.03 Å away) moves about 0.15 Å outwards.", "No run was made at a negative charge, since the search stops where PBEsol shows no level of the defect's own for more electrons, so such a state isn't ruled out."]}, "run_times": {"this_property": ["Our DFT code, r²SCAN single point (52 atoms, 18 k-points): 15 s on 16 vCPUs (Intel Xeon).", "Our DFT code, HSE06 single point with band energies (52 atoms, 8 k-points, bands at 2 k-points): 2.1 min on 32 vCPUs (AMD EPYC).", "Our DFT code, r²SCAN single point with band energies (52 atoms, 24 k-points, bands at 4 k-points): 11 s on 16 vCPUs (AMD EPYC).", "Our DFT code, r²SCAN DFPT Γ-point phonons, permittivity and Born charges with their ground state (52 atoms, 18 k-points, further k-points of its own for the field's response): 2.8 min on 16 vCPUs (AMD EPYC).", "pydefect, finite-size charge corrections, 10 runs: 2 to 3 s each on 4 vCPUs, summing to 24 s.", "Its runs, timed or not, include those on the perfect crystal, and the semilocal search for the defect's structures."]}}